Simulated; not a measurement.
{"formula": "MnAlSi", "space_group": "I4mm", "property": "point defect", "of": {"defect": "interstitial H"}, "method": {"name": "HSE06 supercell at one k-point, with the atoms held where r²SCAN left them after a search in PBEsol, and corrected for its size", "program": "VASP 6.6.1, with our DFT code for the band gap and the permittivities, and pydefect 0.10.1 for the correction", "known_error": "This sort of defect wasn't checked systematically, but donors' levels deeper than 0.1 eV were 0.3 eV from measured ones on average, and anion vacancies' 0.5 eV."}, "notes": ["Charges from +1 to −1 were calculated, in a supercell of 60 atoms whose images lie 9.5 Å apart. There, at one mean-value k-point, away from Γ, VASP relaxed 13 defect structures with PBEsol, and then, with r²SCAN, the best at each charge that the defect held. A relaxation stops, often at its first step in the second functional, once it is predicted to gain under 4 meV more in the first or 8 meV in the second, and that gain is counted. One that runs out of steps may have up to 50 meV left. The size correction (after Kumagai and Oba) uses a static permittivity of 37 to 43 by axis.", "Only its likeliest places were calculated, so a lower one may have been missed. Only the nearest neighbours are listed, so longer bonds may be left out.", "The remaining notes are on the crystal's structure and ground state.", "In an intermetallic compound, boride, carbide or silicide of a transition metal, the gap in r²SCAN can be too wide as well as too narrow."], "caution": "Some of these results are doubtful; see the notes after them.", "structure": {"cell": {"a": 2.998, "c": 7.925}, "sites": [["Mn", "2a", 0, 0, 0], ["Al", "2a", 0, 0, 0.3272], ["Si", "2a", 0, 0, 0.6419]], "relaxed_in": "r²SCAN", "starting_structure": "a calculated one from the Alexandria database"}, "values": {"host_band_gap_eV": 2.04, "stable_charges": null, "transition_levels": [{"charges": "+1/0", "above_valence_band_eV": null, "below_conduction_band_eV": null}]}, "ground_state": {"method": "r²SCAN", "program": "our DFT code", "energy_above_hull_meV_per_atom": 30, "magnetic_order": "none"}, "notes_on_the_results": {"notes": ["VASP then ran HSE06 on two of the defect's structures and on the perfect cell, with the atoms held. Those are the states that were stable in r²SCAN or might become so, and the hybrid hasn't tested any other charge. The valence-band top is the perfect cell's highest level, moved by r²SCAN's step from its k-point to the true top, and the gap of 2.0 eV is HSE06's by our DFT code.", "As the Fermi level rises through the gap, the defect's charge seems to go from +1 to 0. (+1/0) isn't settled, and came out 1.42 eV above the valence-band top and 0.62 eV below the conduction-band bottom. No negative state was found to be stable in the gap.", "Counting from the valence-band top, the study from r²SCAN's energies, in the same gap, has (+1/0) at 1.44 eV.", "At a charge of +1, it has 2 Mn at 1.66 Å and 2 Al at 1.79 Å. At a charge of 0, with one unpaired electron and 56% of the atoms' spin on two Mn, it has 2 Mn at 1.65 Å and 2 Al at 1.81 Å.", "At a charge of 0 the host's own atoms have taken moments in the hybrid, which the runs without spin lack. That can make it far too stable, so these levels and energies can't be trusted.", "The remaining notes are on the crystal's structure and ground state.", "The crystal lies 30 meV per atom above another structure of this formula, one from our own calculations in space group P4/nmm."]}, "run_times": {"this_property": ["Our DFT code, r²SCAN single point (3 atoms, 243 k-points): 5 s on 4 vCPUs (AMD EPYC).", "Our DFT code, HSE06 single point with band energies (3 atoms, 512 k-points, bands at 5 k-points): 7.5 min on 16 vCPUs (AMD EPYC).", "Our DFT code, r²SCAN single point with band energies (3 atoms, 512 k-points, bands at 4 k-points): 5 s on 4 vCPUs (AMD EPYC).", "Our DFT code, r²SCAN DFPT Γ-point phonons, permittivity and Born charges with their ground state (3 atoms, 800 k-points, further k-points of its own for the field's response): 6 s on 16 vCPUs (AMD EPYC).", "pydefect, finite-size charge corrections, 14 runs: 2 to 3 s each on 4 vCPUs, summing to 32 s.", "Its runs, timed or not, include those on the perfect crystal, and the semilocal search for the defect's structures."]}}